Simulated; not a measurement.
{"formula": "NaGdPo2", "space_group": "R-3m", "property": "relaxed structure and formation energy", "method": {"name": "r²SCAN+rVV10", "program": "our DFT code", "known_error": "On compounds with a large volume per atom in our tests, it missed measured formation enthalpies by 0.06 eV per atom and volumes by 1.7% on average."}, "notes": ["DFT took every step of the relaxation. No distortion of lower symmetry was looked for, except any that an order of spins or orbitals brings, so the crystal may be unstable against one.", "The values with spin–orbit coupling rest on a further run, with no atom moved and the spins started along c. All the others leave it out. In our tests on six compounds, our DFT code and VASP differed by 0.01 eV per atom on average in the coupling's effect on the formation energy.", "The hull is built from a list of measured and predicted phases of these elements, in the same method. Most of those were relaxed by a learned potential and then loosely by DFT, which in a few left the potential's cell as it was.", "Without spin–orbit coupling, which lowers free atoms of Tl, Pb, Bi and Po, the cohesive energy is too high.", "The density takes Po's mass number as 209.", "Nearly all the compounds of Po from which the hull is built are copies of like elements' compounds, so a missing competing phase is likelier than usual.", "Polonium has no stable isotope, so this crystal is radioactive.", "Its gap is called direct or indirect in the zone of the magnetic cell, which is twice as large as the crystal's primitive cell and folds its bands.", "Without spin–orbit coupling, the gap in r²SCAN+rVV10 of a compound of Pb, Bi or Po can be far wider than the real one, as it is in PbTe and Bi₂Te₃.", "With spin–orbit coupling a gap in r²SCAN+rVV10 is usually too narrow, so it needn't be nearer the real one than the gap without.", "r²SCAN+rVV10 can choose the wrong magnetic order, or give one to a crystal that really has none."], "caution": "Some of these results are doubtful; see the notes after them.", "structure": {"cell": {"a": 4.53, "c": 22.839}, "sites": [["Na", "3a", 0, 0, 0], ["Gd", "3b", 0, 0, 0.5], ["Po", "6c", 0, 0, 0.2467]], "relaxed_in": "r²SCAN+rVV10", "before_relaxation": {"source": "a guess, made by putting other elements into another crystal's structure, with its cell estimated from like compounds, by learned potentials and a fit to DFT's volumes", "space_group": "R-3m", "cell": {"a": 4.559, "c": 23.152}, "sites": [["Na", "3a", 0, 0, 0], ["Gd", "3b", 0, 0, 0.5], ["Po", "6c", 0, 0, 0.2451]]}}, "values": {"formation_energy_eV_per_atom": -1.267, "energy_above_hull_meV_per_atom": 0, "cohesive_energy_eV_per_atom": 3.85, "band_gap_eV": 1.28, "gap_is_direct": false, "least_direct_gap_eV": 1.43, "density_g_per_cm3": 7.34, "volume_Å3_per_atom": 33.83, "magnetic_order": "antiferromagnetic", "kind_of_order_is_decided_in_this_method": true, "net_moment_μB_per_formula_unit": 0.0, "formation_energy_with_spin_orbit_eV_per_atom": -1.168, "band_gap_with_spin_orbit_eV": 0.59, "dimensions_of_bonding": 3, "is_polar": false, "nearest_neighbours_Å": {"Gd–Po": 3.19, "Na–Po": 3.28}, "neighbours": {"Na": "6 Po at 3.28 Å [octahedron]", "Gd": "6 Po at 3.19 Å [octahedron]", "Po": "3 Gd at 3.19 Å and 3 Na at 3.28 Å"}, "lowest_mixture_of_other_formulas": [{"formula": "Gd2Po3", "space_group": "Fddd", "share_of_atoms": 0.625, "formation_energy_eV_per_atom": -1.317, "structure_is_by_analogy": true}, {"formula": "Na2Po", "space_group": "Fm-3m", "share_of_atoms": 0.375, "formation_energy_eV_per_atom": -0.943, "structure_is_by_analogy": true}], "energy_above_that_mixture_meV_per_atom": -90}, "notes_on_the_results": {"notes": ["The formation energy is relative to bcc Na, ferromagnetic hcp Gd and simple cubic Po.", "Another structure of this formula, one built by analogy with a form of NaPrTe₂, in space group Fd-3m, lies 2 meV per atom above the crystal, which counts as a tie, and has nearly the same volume.", "The relaxed crystal is itself among the listed phases, one built by analogy with a form of NaSmTe₂."]}, "run_times": {"relaxation_and_ground_state": ["Our DFT code, r²SCAN+rVV10 single point, 8 runs (spin-polarised): from 7 s (4 atoms, 64 k-points, light settings) to 23 s (8 atoms, 64 k-points, light settings) on 4 vCPUs (AMD EPYC), summing to 1.8 min.", "Our DFT code, r²SCAN+rVV10 single point (8 atoms, 128 k-points, spin-polarised): 27 s on 16 vCPUs (Intel Xeon).", "Our DFT code, r²SCAN+rVV10 relaxation, 2 runs (4 atoms, spin-polarised): 24 s (196 k-points, 2 steps) and 63 s (64 k-points, 9 steps) on 4 vCPUs (AMD EPYC).", "Our DFT code, r²SCAN+rVV10 single point with band energies, 2 runs (8 atoms, 128 k-points, spin-polarised): 19 s (bands at 60 k-points) and 31 s (bands at 10 k-points) on 16 vCPUs.", "Our DFT code, r²SCAN+rVV10 single point with band energies (8 atoms, 24 k-points, bands at 9 k-points, spin-polarised): 34 s on 4 vCPUs (AMD EPYC).", "Our DFT code, r²SCAN+rVV10+SOC single point with band energies, 2 runs (8 atoms, 24 k-points): 86 s (bands at 9 k-points) and 3.7 min (with a search for the band edges over many further k-points) on 16 vCPUs.", "Together these used 2.0 vCPU-hours."]}}